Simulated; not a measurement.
{"material": "amorphous Hf₄₄Sc₄₄Y₁₂ oxide", "nominal_atomic_percent": {"Hf": 16.18, "O": 63.24, "Sc": 16.18, "Y": 4.41}, "how_its_cells_were_made": "The learned potential PET-MAD-S 1.6 cooled 6 melts of about 99 atoms (starting temperature 3800 to 4500 K) at 96 to 280 K/ps, with its pressure corrected to DFT's, to 45% of their starting temperature, and then to 300 K in a few ps. VASP, in r²SCAN+rVV10 without spin, then relaxed each glass's atoms and volume at 0 K. Springs kept the hot anions from pairing. So fast a quench leaves more disorder than a real glass has, and the composition may really crystallise or unmix.", "cell": "Number 3 of 6. One cell's values scatter about the glass's.", "atoms_in_the_cell": {"Hf": 16, "O": 62, "Sc": 15, "Y": 5}, "structure": {"method": "A learned potential's quench, last relaxed in r²SCAN+rVV10 by our DFT code.", "cubic_cell_side_angstrom": 10.486, "positions_angstrom": {"Hf": [[8.11, 5.66, 0.37], [1.38, 9.57, 9.47], [10.3, 3.46, 4.94], [5.12, 7.42, 4.52], [5.65, 4.37, 6.33], [10.46, 7.24, 6.39], [3.72, 1.81, 7.82], [7.56, 2.32, 0.55], [10.29, 1.83, 9.46], [5.63, 0.2, 2.24], [5.28, 9.94, 9.42], [10.37, 0.67, 2.79], [8.69, 4.68, 7.48], [5.23, 4.0, 2.61], [6.81, 7.38, 7.74], [10.48, 3.8, 1.73]], "O": [[3.2, 10.26, 8.76], [7.22, 9.08, 9.2], [6.43, 8.33, 5.81], [1.75, 10.18, 3.37], [4.38, 5.89, 5.59], [0.69, 1.59, 4.81], [6.46, 4.2, 0.72], [0.14, 0.28, 8.05], [8.25, 1.51, 9.18], [6.81, 3.75, 8.0], [3.97, 3.74, 7.41], [7.09, 9.36, 2.09], [9.03, 3.81, 0.1], [3.63, 4.08, 1.24], [9.84, 9.77, 9.97], [3.89, 8.64, 5.71], [3.25, 0.87, 5.89], [8.79, 0.64, 3.94], [9.43, 1.56, 1.12], [5.93, 2.37, 5.87], [9.79, 9.23, 2.29], [5.52, 0.78, 7.89], [5.31, 5.97, 7.97], [8.82, 8.03, 7.26], [7.92, 5.98, 8.86], [6.1, 0.23, 4.24], [8.52, 2.97, 5.95], [9.19, 3.07, 3.28], [1.05, 3.08, 10.44], [3.84, 3.36, 3.91], [10.01, 3.22, 8.04], [9.63, 5.29, 5.72], [1.01, 5.5, 1.02], [7.7, 0.08, 6.53], [9.6, 7.12, 0.28], [2.53, 5.5, 8.99], [3.74, 1.02, 2.24], [0.7, 9.2, 5.83], [6.27, 0.79, 0.29], [6.48, 2.18, 2.42], [5.09, 8.49, 8.06], [6.54, 4.31, 4.16], [1.76, 2.04, 8.04], [8.9, 5.5, 2.28], [9.5, 7.42, 4.47], [4.06, 2.37, 9.73], [1.32, 2.32, 2.45], [1.3, 7.96, 8.22], [0.67, 4.74, 3.5], [7.23, 5.78, 6.26], [4.43, 8.77, 3.11], [1.87, 6.82, 5.79], [7.05, 7.27, 0.57], [1.85, 8.12, 0.41], [1.56, 3.92, 5.93], [10.48, 5.72, 8.0], [4.42, 6.58, 0.26], [2.17, 7.24, 3.07], [1.69, 0.37, 0.54], [4.6, 9.37, 0.75], [4.56, 5.96, 2.88], [6.84, 7.17, 3.51]], "Sc": [[8.45, 8.86, 0.61], [8.77, 9.84, 8.11], [1.24, 0.57, 6.42], [7.4, 2.12, 4.34], [5.42, 10.18, 6.06], [2.95, 6.05, 1.38], [2.2, 8.61, 4.64], [2.76, 9.49, 1.73], [1.49, 4.07, 7.91], [5.52, 7.61, 1.62], [2.72, 1.65, 3.94], [2.71, 2.21, 0.76], [7.28, 1.88, 7.35], [0.82, 6.55, 9.68], [8.09, 5.75, 4.23]], "Y": [[0.03, 7.09, 2.42], [8.02, 9.14, 4.25], [3.42, 7.14, 7.5], [2.57, 5.18, 4.47], [4.68, 4.59, 9.58]]}}, "density": {"method": "The volume that VASP's r²SCAN+rVV10 gave after the learned potential's quench.", "known_error": "It was 4% from the measured density (root mean square) in 45 oxide glasses and dense films.", "g_per_cm3": 7.15}, "thermal_conductivity": {"method": "Calculated by the harmonic theory of Allen and Feldman, in r²SCAN+rVV10 without spin, by our plane-wave PAW DFT code. That relaxed the cell's atoms again at its volume, to 0.003 eV/Å, and found its force constants by perturbation theory, at 500 eV and Γ. They were interpolated to 4×4×4 wavevectors, with the long-ranged forces of the Born charges. A mode's diffusivity sums its couplings to the others by the heat flux, and we gave that sum's delta function a Gaussian's standard deviation of 1.2 meV, which is four spacings of the lower half of the modes. The modes have Bose–Einstein statistics, and the structure is frozen at every temperature. Anharmonicity, the long free paths of sound waves, any electrons' heat and a film's interfaces are left out.", "known_error": "It usually reads low, and it failed its check on films. For about 55 bulk oxide glasses at room temperature, it gave a median 0.8 of the measured value, and 0.65 to 1.1 for eight in ten. About a quarter of those were measured as diffusivities, which we multiplied by our own heat capacities. For 19 oxide and nitride films the median was 0.8 too, but that range was 0.5 to 1.6, and it predicted the changes between one laboratory's films no better than assuming none. In–Zn and In–Ga–Zn oxides read 0.45 to 0.75, and no oxide of Hf or Zr could be checked. Other temperatures are nearly unchecked, and the cold values can be much lower still, as Si₃N₄'s was at 100 K.", "at_300_k_w_per_m_k": 0.974, "along_x_y_and_z_at_300_k_w_per_m_k": [0.97, 0.996, 0.956], "by_temperature_w_per_m_k": {"100 K": 0.445, "150 K": 0.649, "200 K": 0.798, "250 K": 0.902, "300 K": 0.974, "400 K": 1.06, "500 K": 1.11, "600 K": 1.14}}, "dielectric_response": {"method": "Perturbation theory in r²SCAN+rVV10 by our DFT code, on a shifted 2×2×2 mesh, with the ions' part from the harmonic modes at Γ. One soft mode can dominate that part in a cell.", "known_error": "These weren't themselves checked against measurements. In 356 oxide cells both constants were a median 2% above those of a method in VASP, whose static constant erred by about 25% against measured oxides. That one was 1.6 to 1.8 times too high for five of nine films with much La or Zr, and only 0.4 to 0.6 of the four highest measured constants, those of Nb₂O₅, SrTa₂O₆, LaLuO₃ and a bismuth borate.", "electronic_dielectric_constant": 4.54, "static_dielectric_constant": 23.3, "mean_born_charges_e": {"Hf": 5.03, "O": -2.54, "Sc": 3.83, "Y": 3.87}}, "notes_on_the_results": {"remarks": ["2 of the 6 melts showed Bragg peaks at first, and ended amorphous only when cooled again, faster."]}, "run_times": ["r²SCAN+rVV10 relaxation, perturbation theory with a field and Allen–Feldman sums in our DFT code (98 atoms): 691 s on 16 vCPUs (AMD EPYC)."]}